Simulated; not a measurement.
{"formula": "Sr2Pd3Bi", "space_group": "R-3m", "property": "orbital make-up of the electronic states", "method": {"name": "r²SCAN, with Löwdin's projections of the states", "program": "our DFT code", "known_error": "In our tests on 61 crystals, our DFT code and VASP agreed within 0.05 eV on a centre and 1 point on a share nine times in ten, but another choice of orbitals often changes a share by 10 to 60% of itself, and typically moves a centre by 0.1 eV, or by 0.3 for an early metal's d and 0.7 for a metal's p."}, "notes": ["Our DFT code projects the states on free atoms' orbitals, made orthogonal by Löwdin's method, and our own script averages over energy, so counts and shares are approximate.", "A shell's centre is the mean energy of the middle 80% of its filled states, over all its element's atoms, and its marks are the means around their 10% and 90% points. Its count includes its share of the bonds, so a formally empty shell has one too.", "Energies are from the Fermi level, and states are counted down to −12 eV, or −17 for Bi 6s and Bi 6p. A shell may have gaps between its marks, so its centre is a mean and needn't be a level. Weight in a distant band can pull a mark far out, and the centre too.", "Densities of states are of both spins, and are converged to about 5%, except beside narrow peaks and in dips. Those at the Fermi level are averaged over about 0.1 eV, so beside a steep edge they take in its tail.", "The rest of the states lies in shells that aren't named, such as most elements' outer s, or in no orbital, as between the atoms. Most metals' empty p shells aren't projected on, so their neighbours' counts and shares take in part of that weight.", "The empty d shell of Sr is projected on for the shares, and not for the counts.", "The d shell of Sr is wide enough to take in part of the neighbours' states, so its weight at the Fermi level can be too high.", "These states are calculated without spin–orbit coupling, which would split Bi 6p."], "values": {"filled_shells": {"Pd 4d": {"electrons_per_atom": 9.5, "centre_eV": -2.75, "lower_mark_eV": -4.0, "upper_mark_eV": -1.6}, "Bi 6s": {"electrons_per_atom": 1.8, "centre_eV": -11.41, "lower_mark_eV": -11.8, "upper_mark_eV": -5.4}, "Bi 6p": {"electrons_per_atom": 3.8, "centre_eV": -3.35, "lower_mark_eV": -5.1, "upper_mark_eV": -0.8}}, "states_at_the_fermi_level_per_eV_per_atom": 0.35, "mean_states_per_eV_per_atom_in_ranges_from_the_fermi_level": {"−1.5 to 0 eV": 0.48, "−0.3 to 0 eV": 0.45, "0 to 0.3 eV": 0.31, "0 to 1.5 eV": 0.47}, "shares_at_the_fermi_level_percent": {"Pd 4d": 31, "Sr 4d": 27, "Bi 6p": 14, "Bi 6s": 5, "the rest": 24}, "states_at_the_fermi_level_per_eV_per_atom_of_its_element": {"Sr 4d": 0.28, "Pd 4d": 0.21, "Bi 6s": 0.095, "Bi 6p": 0.29}}, "structure": {"cell": {"a": 5.839, "c": 13.936}, "sites": [["Sr", "6c", 0, 0, 0.378], ["Pd", "9d", 0.5, 0, 0.5], ["Bi", "3a", 0, 0, 0]], "relaxed_in": "r²SCAN", "starting_structure": "a calculated one from the Alexandria database"}, "ground_state": {"method": "r²SCAN", "program": "our DFT code", "energy_above_hull_meV_per_atom": 96, "magnetic_order": "none"}, "notes_on_the_results": {"notes": ["Within 1.5 eV of the Fermi level the density of states, per eV and atom and averaged over about 0.1 eV, is highest (0.75) at the lower end of that range. Within 1.5 eV of the Fermi level it is lowest (0.30) at +0.15 eV."]}, "run_times": {"this_property": ["Our DFT code, r²SCAN single point with density of states, 2 runs (6 atoms, 8×8×8 k-mesh, 14×14×14 k-mesh for the density of states): 15 to 18 s each on 16 vCPUs.", "Of these, the runs added for the analysis of the shells (methods run: r²SCAN) used 4.0 vCPU-minutes.", "Of these, the runs added for the analysis of the Fermi level (methods run: r²SCAN) used 4.8 vCPU-minutes.", "A calculation may also rest on runs that weren't added for it."]}}